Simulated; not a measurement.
{"material": "amorphous La₃₆Ge₉Te₅₅ oxide", "family": "optical oxide films and glasses", "design": {"base": "Te", "second": "La", "second_percent": 36, "third": "Ge", "third_percent": 9, "fourth": null, "fourth_percent": 0}, "nominal_atomic_percent": {"Ge": 3.19, "La": 12.77, "O": 64.54, "Te": 19.5}, "method": "One cell of this glass, which learned potentials quenched from the melt and DFT then relaxed. One cell's values scatter about the glass's. Springs kept the hot anions from pairing. So fast a quench leaves more disorder than a real glass has, and the composition may really crystallise or unmix. VASP then calculated the cells in r²SCAN+rVV10 at one k-point, without spin. A cell counts as relaxed if no force is over 0.15 eV/Å. A learned potential proposes how the ions follow a strain or a field, and directions in which it slides are pinned. That can leave one cell's modulus a fifth too high. The moduli are Voigt's averages, an upper bound. Neighbours are counted within 1.32 times the cation's usual distance to its three nearest anions, and their means are over the cations. The mean bond length averages each kind of bond's median. The formation energy is from the elements' crystals and molecules, whose runs had their own cutoff and k-meshes, with no correction. The electrons' responses are plain r²SCAN's. The spectrum is of independent electrons on a finer mesh, with the empty bands raised by HSE06's shift. Tauc's line is fitted where α is 30,000 to 200,000 per cm, and no gap is given where it ends well below the cells' lowest transitions. The index is at 633 nm, from ε∞ in a finite field, with that spectrum's dispersion.", "check_against_measurements": {"summary": "Against measurements on dense films and bulk glasses of oxides and oxynitrides, this method's mean error, and its root-mean-square error in a change, were: density 1% low and 5% (45 cases); Young's modulus 18% low and 21% (29 cases); index 1% high and 3% (34 cases); dielectric constant κ 3% low and 37% (76 cases); Tauc gap 13% low and 23% (31 cases, and 1 with no value). Over amorphous materials of all sorts, they were 1% high and 2% for 50 bond lengths, and 1% high and 13% for 53 coordination numbers. No formation energy or thermal conductivity was compared.", "properties": {"density": {"bar": "met", "least_change_taken_as_resolved": "12%"}, "Young's modulus": {"bar": "missed, with an error in a change of 21% (23% among films), against a bar of 11% and 64% for predicting no change", "least_change_taken_as_resolved": "26%"}, "refractive index": {"bar": "missed, with an error in a change of 4.1% among films, against a bar of 3.5% and 19% for predicting no change", "least_change_taken_as_resolved": "7%"}, "dielectric constant κ": {"bar": "missed, with an error in a change of 37% (45% among films), against a bar of 15% and 90% for predicting no change", "least_change_taken_as_resolved": "57%"}, "Tauc gap": {"bar": "missed, with an error in a change of 23%, against a bar of 9% and 39% for predicting no change", "least_change_taken_as_resolved": "26%"}, "mean bond length": {"bar": "missed, with an error in a change of 2.7% among films, against a bar of 2% and 22% for predicting no change", "least_change_taken_as_resolved": "4%"}, "mean coordination number": {"bar": "missed, with an error in a change of 13% (15% among films), against a bar of 10% and 69% for predicting no change", "least_change_taken_as_resolved": "17%"}}}, "known_limit": "In the comparison with measurements, five of nine films with much La or Zr had a calculated κ of 1.6 to 1.8 times the measured one, though two of LaLuO₃ had a third too little. So a rise in κ that comes from adding either may not be real.", "atoms_in_the_cell": {"Ge": 4, "La": 12, "O": 64, "Te": 19}, "density_g_per_cm3": 5.537, "youngs_modulus_gpa": 46.724, "mean_coordination": 5.114, "mean_bond_length_angstrom": 2.233, "formation_energy_ev_per_atom": -2.07, "static_dielectric_constant": 17.004, "refractive_index": 2.025, "tauc_gap_ev": 3.696, "bulk_modulus_gpa": 42.447, "shear_modulus_gpa": 17.745, "electronic_dielectric_constant": 3.918, "hse06_gap_between_levels_at_gamma_ev": 3.899, "failures": [], "structure_from_the_learned_potential": {"cubic_cell_side_angstrom": 11.759, "positions_angstrom": {"Ge": [[1.567, 2.351, 10.152], [3.345, 0.889, 0.783], [6.643, 5.338, 0.477], [5.741, 5.276, 6.389]], "La": [[8.662, 7.809, 2.13], [7.599, 10.873, 4.449], [3.11, 4.172, 1.146], [9.875, 0.433, 9.597], [7.593, 2.36, 6.818], [7.978, 4.172, 3.216], [5.73, 10.076, 0.938], [6.662, 2.194, 11.685], [1.322, 6.3, 10.191], [4.24, 8.248, 7.759], [2.403, 1.037, 6.796], [10.252, 3.724, 0.006]], "O": [[7.125, 1.363, 9.026], [4.93, 1.649, 7.279], [2.187, 2.026, 0.135], [11.672, 2.004, 10.596], [3.462, 10.655, 8.308], [7.299, 11.693, 0.211], [6.982, 1.34, 4.835], [1.055, 8.182, 11.508], [2.543, 2.868, 5.338], [7.946, 4.125, 0.56], [9.758, 9.736, 4.505], [8.758, 10.201, 8.866], [4.926, 2.711, 9.861], [9.682, 2.675, 8.411], [3.871, 1.914, 2.087], [0.116, 6.731, 8.09], [3.698, 5.988, 9.05], [9.037, 1.733, 11.423], [6.579, 2.426, 2.381], [5.682, 11.605, 2.957], [0.523, 11.169, 8.54], [9.122, 0.346, 6.712], [6.793, 10.327, 6.64], [9.942, 2.784, 2.599], [8.231, 10.176, 2.123], [9.308, 6.734, 11.702], [1.436, 0.261, 4.027], [2.256, 11.356, 1.432], [11.715, 1.529, 6.432], [6.886, 6.142, 2.014], [10.265, 0.732, 4.262], [3.872, 4.639, 3.406], [4.584, 8.586, 2.517], [8.793, 6.352, 4.238], [1.913, 8.63, 8.912], [9.354, 3.3, 5.231], [6.743, 6.169, 10.668], [3.982, 5.079, 6.168], [6.777, 4.298, 5.409], [5.271, 4.304, 0.332], [3.739, 9.166, 11.601], [5.845, 4.485, 7.996], [1.112, 3.986, 2.815], [2.473, 3.962, 10.273], [4.683, 0.299, 11.665], [6.363, 8.669, 8.853], [11.519, 10.5, 2.346], [10.948, 7.978, 2.618], [5.907, 7.002, 6.398], [2.566, 1.082, 9.361], [4.438, 9.01, 5.264], [1.989, 10.364, 6.011], [7.352, 8.583, 0.066], [2.28, 7.516, 6.472], [4.05, 0.072, 5.176], [3.013, 6.497, 0.583], [0.599, 5.047, 0.455], [9.975, 10.821, 11.545], [11.155, 7.597, 5.397], [1.061, 2.911, 8.348], [6.921, 8.581, 3.9], [10.189, 5.313, 2.028], [11.299, 5.028, 4.599], [11.113, 4.711, 9.688]], "Te": [[2.635, 4.642, 4.8], [8.991, 11.7, 1.09], [0.706, 0.358, 2.326], [0.788, 8.284, 7.272], [11.444, 9.146, 3.947], [11.154, 3.795, 8.045], [2.504, 8.289, 0.951], [3.104, 10.379, 4.511], [10.795, 11.724, 5.974], [2.031, 10.655, 9.555], [5.282, 7.702, 4.03], [5.366, 1.608, 3.645], [10.885, 2.738, 4.229], [8.114, 7.513, 10.495], [3.932, 4.143, 8.669], [5.246, 0.943, 8.981], [7.784, 9.138, 7.683], [10.044, 6.049, 5.574], [0.254, 5.632, 2.277]]}}, "structure_relaxed_by_dft": {"cubic_cell_side_angstrom": 11.747, "positions_angstrom": {"Ge": [[1.558, 2.336, 10.137], [3.354, 0.882, 0.784], [6.61, 5.34, 0.467], [5.738, 5.262, 6.379]], "La": [[8.665, 7.782, 2.094], [7.635, 10.872, 4.416], [3.091, 4.171, 1.153], [9.851, 0.426, 9.557], [7.6, 2.362, 6.807], [7.978, 4.183, 3.208], [5.72, 10.063, 0.937], [6.647, 2.188, 11.695], [1.321, 6.294, 10.197], [4.225, 8.218, 7.737], [2.399, 1.043, 6.757], [10.234, 3.711, 11.745]], "O": [[7.102, 1.361, 9.021], [4.899, 1.629, 7.276], [2.179, 2.005, 0.134], [11.648, 1.984, 10.591], [3.459, 10.611, 8.323], [7.305, 11.683, 0.245], [6.971, 1.325, 4.845], [1.063, 8.169, 11.516], [2.544, 2.877, 5.338], [7.923, 4.13, 0.55], [9.808, 9.769, 4.54], [8.746, 10.146, 8.858], [4.913, 2.696, 9.855], [9.675, 2.72, 8.407], [3.889, 1.919, 2.082], [0.138, 6.705, 8.081], [3.708, 5.949, 9.063], [9.021, 1.727, 11.415], [6.582, 2.427, 2.406], [5.691, 11.601, 2.939], [0.514, 11.153, 8.514], [9.165, 0.342, 6.787], [6.832, 10.36, 6.602], [9.928, 2.778, 2.608], [8.284, 10.155, 2.106], [9.264, 6.734, 11.662], [1.427, 0.254, 4.031], [2.275, 11.338, 1.457], [11.705, 1.55, 6.423], [6.849, 6.141, 2.011], [10.216, 0.747, 4.316], [3.842, 4.647, 3.405], [4.568, 8.574, 2.526], [8.759, 6.37, 4.237], [1.885, 8.626, 8.905], [9.349, 3.312, 5.236], [6.706, 6.186, 10.652], [3.975, 5.088, 6.147], [6.783, 4.284, 5.398], [5.245, 4.292, 0.33], [3.729, 9.158, 11.624], [5.829, 4.442, 7.983], [1.104, 3.991, 2.8], [2.48, 3.946, 10.263], [4.695, 0.293, 11.646], [6.342, 8.704, 8.786], [11.524, 10.492, 2.354], [10.918, 7.973, 2.628], [5.928, 6.991, 6.396], [2.561, 1.057, 9.339], [4.442, 8.984, 5.247], [2.008, 10.343, 6.022], [7.333, 8.593, 0.023], [2.257, 7.518, 6.46], [4.04, 0.056, 5.137], [3.007, 6.504, 0.635], [0.584, 5.039, 0.467], [9.961, 10.802, 11.489], [11.14, 7.584, 5.391], [1.054, 2.91, 8.346], [6.913, 8.603, 3.849], [10.155, 5.32, 2.008], [11.251, 5.035, 4.548], [11.127, 4.697, 9.687]], "Te": [[2.622, 4.646, 4.806], [9.016, 11.678, 1.07], [0.721, 0.358, 2.326], [0.771, 8.271, 7.273], [11.456, 9.13, 3.939], [11.157, 3.816, 8.033], [2.491, 8.289, 0.98], [3.095, 10.341, 4.511], [10.809, 11.715, 5.998], [2.015, 10.645, 9.54], [5.301, 7.695, 4.014], [5.364, 1.599, 3.648], [10.861, 2.717, 4.238], [8.082, 7.513, 10.456], [3.928, 4.115, 8.669], [5.236, 0.93, 8.966], [7.779, 9.138, 7.633], [10.021, 6.048, 5.552], [0.231, 5.622, 2.282]]}}, "run_times": ["melt and quench on the learned potential PET-MAD-S 1.6 (with VASP's single points, to correct its pressure), 6 runs (96 to 104 atoms): 5,228 to 7,738 s each on 4 vCPUs (AMD EPYC, Intel Xeon).", "r²SCAN+rVV10 relaxation in VASP, 6 runs (96 to 104 atoms): 769 to 8,176 s each on 16 vCPUs (AMD EPYC, Intel Xeon).", "r²SCAN response to a field in VASP, 4 runs (96 to 104 atoms): 1,338 to 3,126 s each on 16 vCPUs (AMD EPYC, Intel Xeon).", "r²SCAN+rVV10 force constants in VASP, 4 runs (96 to 104 atoms): 1,752 to 3,993 s each on 16 vCPUs (AMD EPYC, Intel Xeon).", "r²SCAN+rVV10 elastic constants in VASP, 6 runs (96 to 104 atoms): 3,212 to 6,155 s each on 16 vCPUs (AMD EPYC, Intel Xeon).", "HSE06 levels in VASP, 4 runs (96 to 104 atoms): 310 to 587 s each on 16 vCPUs (AMD EPYC, Intel Xeon).", "r²SCAN optical spectrum in VASP, 4 runs (96 to 104 atoms): 935 to 1,657 s each on 16 vCPUs (AMD EPYC, Intel Xeon)."]}